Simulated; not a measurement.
{"formula": "Mg5Ga2Al", "space_group": "P6_3/mmc", "property": "orbital make-up of the electronic states", "method": {"name": "r²SCAN, with Löwdin's projections of the states", "program": "our DFT code", "known_error": "In our tests on 61 crystals, our DFT code and VASP agreed within 0.05 eV on a centre and 1 point on a share nine times in ten, but another choice of orbitals often changes a share by 10 to 60% of itself, and typically moves a centre by 0.1 eV, or by 0.3 for an early metal's d and 0.7 for a metal's p."}, "notes": ["Our DFT code projects the states on free atoms' orbitals, made orthogonal by Löwdin's method, and our own script averages over energy, so counts and shares are approximate.", "A shell's centre is the mean energy of the middle 80% of its filled states, over all its element's atoms, and its marks are the means around their 10% and 90% points. Its count includes its share of the bonds, so a formally empty shell has one too.", "Energies are from the Fermi level, and states are counted down to −17 eV. A shell may have gaps between its marks, so its centre is a mean and needn't be a level. Weight in a distant band can pull a mark far out, and the centre too.", "Densities of states are of both spins, and are converged to about 5%, except beside narrow peaks and in dips. Those at the Fermi level are averaged over about 0.1 eV, so beside a steep edge they take in its tail."], "caution": "Some of these results are doubtful; see the notes after them.", "structure": {"cell": {"a": 4.705, "c": 17.535}, "sites": [["Mg", "2c", "1/3", "2/3", 0.25], ["Mg", "4e", 0, 0, 0.1577], ["Mg", "4f", "1/3", "2/3", 0.0541], ["Ga", "4f", "1/3", "2/3", 0.6032], ["Al", "2d", "1/3", "2/3", 0.75]], "relaxed_in": "r²SCAN", "starting_structure": "a calculated one from the Alexandria database"}, "values": {"filled_shells": {"Ga 4s": {"electrons_per_atom": 1.5, "centre_eV": -6.54, "lower_mark_eV": -8.5, "upper_mark_eV": -2.5}, "Ga 4p": {"electrons_per_atom": 3.6, "centre_eV": -2.52, "lower_mark_eV": -5.1, "upper_mark_eV": -0.6}, "Al 3p": {"electrons_per_atom": 3.1, "centre_eV": -3.43, "lower_mark_eV": -7.1, "upper_mark_eV": -1.1}}, "states_at_the_fermi_level_per_eV_per_atom": 0.27, "mean_states_per_eV_per_atom_in_ranges_from_the_fermi_level": {"−1.5 to 0 eV": 0.33, "−0.3 to 0 eV": 0.29, "0 to 0.3 eV": 0.27, "0 to 1.5 eV": 0.39}, "shares_at_the_fermi_level_percent": {"Ga 4p": 40, "Al 3p": 12, "Ga 4s": 4, "the rest": 43}, "states_at_the_fermi_level_per_eV_per_atom_of_its_element": {"Ga 4s": 0.047, "Ga 4p": 0.43, "Al 3p": 0.26}}, "ground_state": {"method": "r²SCAN", "program": "our DFT code", "energy_above_hull_meV_per_atom": 83, "magnetic_order": "none"}, "notes_on_the_results": {"notes": ["Within 1.5 eV of the Fermi level the density of states, per eV and atom and averaged over about 0.1 eV, is highest (0.47) at +1.20 eV. Within 1.5 eV of the Fermi level it is lowest (0.25) at −0.85 eV.", "The rest of the states lies in shells that aren't named, such as most elements' outer s, or in no orbital, as between the atoms. At the Fermi level it is so large that the named shells are a poor description. Most metals' empty p shells aren't projected on, so their neighbours' counts and shares take in part of that weight."]}, "run_times": {"this_property": ["Our DFT code, r²SCAN single point with density of states (16 atoms, 243 k-points, 1,024-point k-mesh for the density of states): 23 s on 16 vCPUs (AMD EPYC)."]}}